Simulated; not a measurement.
{"formula": "BaV3O8", "space_group": "P2_1/m", "property": "a calculation that gave no result", "of": {"calculation": "a search for hops in a learned potential", "settings": {"ion": "O", "by": "vacancy"}}, "method": {"name": "a search for hops in a learned potential, for the crystal as relaxed in r²SCAN+U (U = 1 eV on V)", "program": "UPET 0.3.1, and the DFT code"}, "notes": ["The remaining notes are on the crystal's structure and ground state.", "r²SCAN+U can choose the wrong magnetic order, or give one to a crystal that really has none.", "A U can give moments to a compound with one d electron that really has none, as it does the metal SrVO₃, and VO₂, whose ions really pair."], "structure": {"cell": {"a": 7.436, "b": 5.542, "c": 8.218, "beta": 107.18}, "sites": [["Ba", "2e", 0.2142, 0.25, 0.4021], ["V", "2e", 0.0716, 0.25, 0.8645], ["V", "2e", 0.5844, 0.25, 0.8175], ["V", "2e", 0.7054, 0.25, 0.2807], ["O", "2e", 0.1687, 0.25, 0.0698], ["O", "2e", 0.5669, 0.25, 0.0114], ["O", "2e", 0.8191, 0.25, 0.813], ["O", "2e", 0.827, 0.25, 0.4833], ["O", "4f", 0.1335, 0.5021, 0.7742], ["O", "4f", 0.4766, 0.003, 0.6995]], "relaxed_in": "r²SCAN+U (U = 1 eV on V)", "starting_structure": "a calculated one from the Materials Project"}, "ground_state": {"method": "r²SCAN+U", "program": "dft", "energy_above_hull_meV_per_atom": 0, "magnetic_order": "antiferromagnetic"}, "notes_on_the_results": {"notes": ["No barrier is given for O by vacancies, since the search in the learned potential failed to reach the saddle of a hop that may decide the barrier. So DFT had no sound path to calculate. The search ran in the learned potential PET-OMat, in a supercell of 96 atoms that repeats every 9.9 Å, with the crystal's lattice held. The vacancy and its saddles were then relaxed again in a cell of 288 atoms (15.7 Å), whose energies are given. The potential has no notion of charge. The vacancy is lowest at O1 (1 atom of V has moved 1.0 Å). It is 0.25 eV higher at O4. A plain vacancy at O2 or O3 or O5 or O6 isn't stable. Energies are counted from the vacancy's lowest form. The vacancy's lowest hops are one from O1 to O4, in which 2 atoms move, but not in step, by 3.21 and 2.61 Å, with its saddle at 1.18 eV (1.64 in the smaller cell); one from O1 to O1, in which 2 atoms move together, by 2.93 and 2.93 Å, at 1.64 eV in the smaller cell; one from O1 to O4, in which 2 atoms move together, by 2.75 and 2.61 Å, at 1.67 eV; one from O1 to O4, in which 2 atoms move together, by 3.11 and 2.75 Å, at 1.67 eV; one from O1 to O4, in which 2 atoms move together, by 2.82 and 2.73 Å, at 1.68 eV. A saddle that is given only for the smaller cell couldn't be followed into the larger. Of 40 candidate hops, 11 were followed to a saddle. As the potential relaxes them, without DFT, the hops that it followed to a saddle cross the crystal along b at 1.64 eV, which is at best an upper limit. That figure doesn't count as a value. Halfway along, and roughly relaxed by the potential in the smaller cell, one hop whose saddle wasn't reached lies at 0.45 eV. The search broke down there, so that is no result. Its band had its highest image at 6.67 eV when given up, which is no result either. Every barrier, place, length and energy here, but the perfect crystal's, comes from structures that the learned potential relaxed and DFT didn't. Fixed settings of the search for hops, unless a run says otherwise: BFGS relaxes the defect's forms to 0.015 eV/Å or for 150 steps, whichever comes first. Each hop is first relaxed halfway along, in up to 5 of the roomiest ways past the atoms in between. Only hops that may bear on a barrier, and a few more, get a band, by one of those ways. Another way gets one only if its middle lies below that band's top, so a lower way can be missed. A band starts with 5 to 9 images between its ends, and has springs of 1 eV/Å² and the improved tangent. FIRE moves it to 0.3 eV/Å or for 25 steps, and then, with its top image climbing and looser limits for the others, to 0.04 eV/Å or for 80 steps. A band that passes a resting place is split there. A top image that hasn't settled is then moved on its own, by BFGS. A hop is given up if its ends relax to other places, if over 0.12 eV/Å is left on its top image, or if an atom jumps over 2.2 Å between images. In a larger cell BFGS relaxes each form and saddle to 0.01 eV/Å or for 110 steps, with a saddle kept from moving along its band. Any band still running 120 minutes into the search is stopped, and so is any relaxation at 180 minutes. Within one search, any second potential only recalculates the energies, with no atom moved, and its figures aren't given here."]}, "run_times": {"this_calculation": ["The learned potential PET-OMat, relaxations and nudged elastic bands for a vacancy's hops, then single points of the smaller cell in MACE-MPA-0 (95 atoms, at least 11 paths, minima and saddles relaxed again with 287 atoms): 2.1 h on 16 vCPUs (AMD EPYC)."]}}